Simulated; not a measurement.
{"formula": "NbP", "space_group": "I4_1md", "property": "dilute substitutional solute", "of": {"solute": "F", "on_the_site_of": "P"}, "method": {"name": "r²SCAN supercell, relaxed in a fixed cell and corrected for its strain", "program": "dft", "known_error": "In pure non-magnetic metals, plain r²SCAN missed 22 measured heats of solution by 0.13 eV on average and up to 0.5, 32 changes of volume by 0.6 Å³ and up to 3.8, with transition metals' the worst, and 18 bindings with a vacancy by 0.07 eV and up to 0.2, and all three heats at saturation were 0.3 to 0.7 eV too high; no compound was checked."}, "notes": ["One atom of F took the place of one of P in a supercell of 48 atoms that repeats every 9.4 Å, and the atoms were relaxed in the fixed cell.", "No site between the atoms was calculated. Each relaxation kept its starting symmetry, so a lower form with less would have been missed. Zero-point motion and the entropy of vibrations are left out."], "caution": "Some of these results are doubtful; see the notes after them.", "values": {"replaces": "P", "heat_of_solution_from_its_element_eV": -1.28, "chemical_potential_of_the_replaced_atom_for_that_heat_from_its_element_eV": -1.6, "heat_of_solution_at_saturation_eV": 2.7, "change_of_volume_Å3_per_solute_atom": -3.7}, "structure": {"cell": {"a": 3.34, "c": 11.449}, "sites": [["Nb", "4a", 0, 0, 0], ["P", "4a", 0, 0, 0.4171]], "relaxed_in": "r²SCAN", "starting_structure": "a calculated one from the Materials Project"}, "ground_state": {"method": "r²SCAN", "program": "dft", "energy_above_hull_meV_per_atom": 0, "magnetic_order": "none"}, "notes_on_the_results": {"notes": ["Its heat of solution on P is −1.28 eV, counted from F₂ molecules, so dissolving it gives off heat. That is for the growth of the host that favours the solute most, with a chemical potential, counted from the element at 0 K, of −1.60 eV for P, in equilibrium with solid Nb₅P₃ from the Materials Project. At saturation the heat on P is 2.70 eV, with chemical potentials, counted from the elements at 0 K, of −3.98 eV for F and −1.60 eV for P, in equilibrium with solid Nb₂F₅ from the Materials Project and solid Nb₅P₃ from the Materials Project. The higher that is, the less dissolves there. The other elements' sites weren't calculated, and may be cheaper.", "Relaxing moves the nearest atoms: 6 Nb by 0.03 Å outwards on average. By the cell's stress and the host's bulk modulus, each atom of F would shrink the crystal by 3.7 Å³, or 23% of a mean atom's volume. No moment was put on the solute.", "Only the neutral solute was calculated. The host's bands only touch or overlap slightly, so the real crystal may have a gap, and a charged solute may then cost less.", "The remaining notes are on the crystal's structure and ground state.", "The ground state's bands, in r²SCAN, touch or overlap only slightly, and that functional can close a real gap."]}, "run_times": {"this_property": ["Choice of a supercell: 3 s on 16 vCPUs (AMD EPYC).", "r²SCAN single point, 5 runs: from 11 s (4 atoms, 2,304 k-points) to 1.7 min (48 atoms, 192 k-points) on 16 vCPUs (AMD EPYC), summing to 3.3 min.", "r²SCAN relaxation in a fixed cell, 2 runs (48 atoms, 3×3×3 k-mesh): 30 s (4 steps) and 33 s (5 steps) on 16 vCPUs (AMD EPYC).", "Together these used 70 vCPU-minutes.", "Its runs, timed or not, include those on the perfect crystal, but not any shared ones behind its elements' energies and its competing phases."]}}